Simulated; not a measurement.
{"formula": "MgAs2O6", "space_group": "P-31m", "property": "elastic stiffness", "method": {"name": "r²SCAN, from the stresses under strains of about 1% with the atoms relaxed, at 0 K", "program": "dft", "known_error": "In our tests of r²SCAN on semiconductors and insulators without moments, the bulk modulus was typically 6% from the measured one (167 crystals), and the shear modulus 4%, mostly too high (57)."}, "notes": ["The constants are the independent ones, in Voigt's notation, with x along a and y in the plane of a and b.", "The first three moduli are a polycrystal's, as Hill's means of Reuss's and Voigt's bounds, and they give the sound speeds and the Debye temperature. The hydrostatic bulk modulus is a single crystal's, in the limit of zero pressure. The minimum conductivity is Cahill's estimate of what vibrations alone would carry in the same solid fully disordered, at high temperature, and isn't the crystal's.", "An elastically stable crystal can still have unstable vibrations.", "The remaining notes are on the crystal's structure and ground state.", "The gap in r²SCAN is typically 20 to 30% too narrow, by our tests."], "caution": "The crystal's structure or ground state is in some doubt; see the notes after the results.", "values": {"bulk_modulus_GPa": 152, "shear_modulus_GPa": 90.9, "young_modulus_GPa": 227, "poisson_ratio": 0.25, "elastically_stable": true, "elastic_constants_GPa": {"C11": 383, "C12": 144, "C13": 55.4, "C33": 198, "C44": 63.0, "C15": 1.6}, "density_g_per_cm3": 5.0, "hydrostatic_bulk_modulus_GPa": 140, "bulk_modulus_bounds_GPa": [140, 164], "shear_modulus_bounds_GPa": [85.4, 96.4], "universal_anisotropy_index": 0.81, "bulk_over_shear_modulus": 1.67, "young_moduli_along_x_y_z_GPa": [323, 323, 186], "linear_compressibilities_along_x_y_z_per_TPa": [1.45, 1.45, 4.25], "longitudinal_sound_speed_km_per_s": 7.39, "transverse_sound_speed_km_per_s": 4.26, "mean_sound_speed_km_per_s": 4.73, "debye_temperature_K": 655, "minimum_lattice_thermal_conductivity_W_per_m_K": 1.9}, "structure": {"cell": {"a": 4.772, "c": 4.546}, "sites": [["Mg", "1a", 0, 0, 0], ["As", "2d", "1/3", "2/3", 0.5], ["O", "6k", 0.3631, 0, 0.2774]], "relaxed_in": "r²SCAN", "starting_structure": "a calculated one, made by putting other elements into a structure from the Materials Project or the Crystallography Open Database and relaxing it with the learned potential PET-OMat"}, "ground_state": {"method": "r²SCAN", "program": "dft", "energy_above_hull_meV_per_atom": 0, "magnetic_order": "none"}, "notes_on_the_results": {"notes": ["The remaining notes are on the crystal's structure and ground state.", "Learned potentials relaxed some other structures of this formula and put them higher, and DFT didn't calculate them, so one may still be lower."]}, "run_times": {"this_property": ["r²SCAN relaxation in a fixed cell for the elastic constants, 4 runs (9 atoms, 252 k-points): from 7 s (4 steps) to 10 s (5 steps) on 16 vCPUs (AMD EPYC), summing to 34 s.", "r²SCAN relaxation in a fixed cell for the elastic constants (9 atoms, 252 k-points, 1 step): 7 s on 4 vCPUs (AMD EPYC).", "Together these used 9.5 vCPU-minutes."]}}